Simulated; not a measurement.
{"formula": "NaBe4SbO7", "space_group": "P6_3mc", "property": "large polarons", "method": {"name": "r²SCAN, by Fröhlich's model and Feynman's solution of it, from the band masses, the Born charges and the vibrations at Γ", "program": "dft", "known_error": "In our tests on six simple semiconductors and halides, the electrons' coupling lay within 20% of the value that follows from measurements in five (listed by Devreese, arXiv:cond-mat/0004497) and was half of it in CuCl (whose measured phonon we took from memory), and holes, edges of d or f bands and compounds of Pb, Bi or Po weren't tested."}, "notes": ["Spin–orbit coupling is left out. Where an edge is made of the levels of Sb, other than s levels, it can change that carrier's mass severalfold, and the other values change with the mass.", "Masses are in electron masses, at the polar phonons' energy from each band edge, and α is the Fröhlich coupling. The model leaves out short-range forces, which can trap a carrier whatever its α.", "The remaining notes are on the crystal's structure and ground state.", "The gap in r²SCAN is typically 20 to 30% too narrow, by our tests."], "values": {"electron_frohlich_coupling": 2.39, "electron_polaron_binding_meV": 194, "electron_polaron_mass_m_e": 0.97, "hole_frohlich_coupling": null, "hole_polaron_binding_meV": null, "hole_polaron_mass_m_e": null, "mean_longitudinal_polar_phonon_meV": 79}, "structure": {"cell": {"a": 5.434, "c": 8.86}, "sites": [["Na", "2b", "1/3", "2/3", 0], ["Be", "2a", 0, 0, 0.0646], ["Be", "6c", 0.1657, 0.8343, 0.3125], ["Sb", "2b", "1/3", "2/3", 0.6254], ["O", "2a", 0, 0, 0.2504], ["O", "6c", 0.1614, 0.8386, 0.4972], ["O", "6c", 0.4954, 0.5046, 0.2544]], "relaxed_in": "r²SCAN", "starting_structure": "a measured one from the Crystallography Open Database"}, "ground_state": {"method": "r²SCAN", "program": "dft", "energy_above_hull_meV_per_atom": 0, "magnetic_order": "none"}, "notes_on_the_results": {"notes": ["ε∞ is 3.12 and ε₀ is 9.78, and 1/ε∞ − 1/ε₀, as a mean over directions, is 0.219. The longitudinal polar modes that screen most lie between 20 and 125 meV. One mean stands for them only roughly.", "Electrons, at Γ: the conductivity mass is 0.59, and α uses ⟨√m⟩² = 0.61. Summed over the polar modes, α is 2.39, and with a mean phonon of 79 meV the length √(ħ/2mω) is 8.9 Å. The polaron is bound by 194 meV, and its mass is 0.97.", "Holes, at Γ: the conductivity mass is 1.5, and α uses ⟨√m⟩² = 1.6. Summed over the polar modes, α is 3.90, and with a mean phonon of 79 meV the length √(ħ/2mω) is 5.4 Å. The polaron is bound by 325 meV, and its mass is 4.2. So heavy a carrier, with so short a length, may really be a small polaron, which this model doesn't describe. None of these numbers for the holes counts as a value, since in r²SCAN another valley at M, or a flat stretch of the band, lies within 0.05 eV of their edge, and the model leaves that out."]}, "run_times": {"this_property": ["r²SCAN DFPT Γ-point phonons, permittivity and Born charges with their ground state (26 atoms, 75 k-points, further k-points of its own for the field's response): 66 s on 16 vCPUs (Intel Xeon).", "r²SCAN single point with band energies (26 atoms, 75 k-points, bands at 42 k-points): 12 s on 16 vCPUs (Intel Xeon).", "r²SCAN single point with band energies, 3 runs (26 atoms, 75 k-points, bands at 5 k-points): 14 to 18 s each on 4 vCPUs (Intel Xeon), summing to 49 s.", "Together these used 24 vCPU-minutes."]}}